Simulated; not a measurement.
{"formula": "Rb2GeS3", "space_group": "C2/m", "property": "point defect", "of": {"defect": "interstitial H"}, "method": {"name": "DD-RSH-CAM supercell at one k-point, with the atoms held where r²SCAN+rVV10 left them after a search in PBEsol, and corrected for its size", "program": "VASP 6.6.1, with our DFT code for the band gap and the permittivities, and pydefect 0.10.1 for the correction", "known_error": "Hydrogen's levels were 0.13 eV from measured ones on average in eight semiconductors, though in wide gaps it came out deep where a shallow state is also seen."}, "notes": ["Charges from +1 to −1 were calculated, in a supercell of 48 atoms whose images lie 11.8 Å apart. There, at one mean-value k-point, away from Γ, VASP relaxed eleven defect structures with PBEsol, and then, with r²SCAN+rVV10, the best at each charge that the defect held. A relaxation stops, often at its first step in the second functional, once it is predicted to gain under 4 meV more in the first or 8 meV in the second, and that gain is counted. One that runs out of steps may have up to 50 meV left. The size correction (after Kumagai and Oba) uses a static permittivity of 6.2 to 7.6 by axis.", "Only its likeliest places were calculated, so a lower one may have been missed. Only the nearest neighbours are listed, so longer bonds may be left out.", "The remaining notes are on the crystal's structure and ground state.", "The gap in r²SCAN+rVV10 is typically 20 to 30% too narrow, by our tests."], "caution": "The crystal's structure or ground state is in some doubt; see the notes after the results.", "structure": {"cell": {"a": 13.328, "b": 6.864, "c": 9.581, "beta": 124.89}, "sites": [["Rb", "4i", 0.082, 0, 0.3626], ["Rb", "4i", 0.3059, 0, 0.1844], ["Ge", "4i", 0.3804, 0, 0.8144], ["S", "4g", 0, 0.2552, 0], ["S", "4i", 0.2035, 0, 0.7739], ["S", "4i", 0.3873, 0, 0.5949]], "relaxed_in": "r²SCAN+rVV10", "starting_structure": "a measured one from the Crystallography Open Database"}, "values": {"host_band_gap_eV": 4.78, "stable_charges": [1, -1], "transition_levels": [{"charges": "+1/-1", "above_valence_band_eV": 2.88, "below_conduction_band_eV": 1.91}]}, "ground_state": {"method": "r²SCAN+rVV10", "program": "our DFT code", "energy_above_hull_meV_per_atom": 0, "magnetic_order": "none"}, "notes_on_the_results": {"notes": ["VASP then ran DD-RSH-CAM on three of the defect's structures and on the perfect cell, with the atoms held. Those are the states that were stable in r²SCAN or might become so, and the hybrid hasn't tested any other charge. The valence-band top is the perfect cell's highest level, moved by r²SCAN's step from its k-point to the true top, and the gap of 4.8 eV is DD-RSH-CAM's by our DFT code. DD-RSH-CAM's share of exact exchange falls from 100% at short range to 29% at long range, which is the inverse of the crystal's electronic permittivity, and is half way between at 0.4 Å.", "As the Fermi level rises through the gap, the defect's charge goes from +1 to −1. (+1/−1) lies 2.88 eV above the valence-band top and 1.91 eV below the conduction-band bottom. It takes more than one electron at once (negative U), and there the charge 0 lies 0.77 eV higher.", "Counting from the valence-band top, the study from r²SCAN+rVV10's energies, in HSE06's gap of 3.4 eV, has (+1/−1) at 2.02 eV. That puts (+1/−1) 1.38 eV below HSE06's conduction-band bottom.", "At a charge of +1, it has 1 S at 1.39 Å, and 2 S atoms have moved 0.6 to 0.7 Å towards it. At a charge of −1, it has 1 Ge at 1.53 Å, and one Ge atom has moved 1.0 Å towards it.", "The remaining notes are on the crystal's structure and ground state.", "Learned potentials relaxed some other structures of this formula and put them higher, and DFT didn't calculate them, so one may still be lower."]}, "run_times": {"this_property": ["Our DFT code, r²SCAN DFPT permittivity and Born charges with their ground state (12 atoms, 45 k-points, further k-points of its own for the field's response): 94 s on 4 vCPUs (Intel Xeon Platinum 8488C).", "Our DFT code, RPA@r²SCAN dielectric matrix at one q-point with its ground state (12 atoms, 3 k-points, 1,500 empty bands, 150 eV screening cutoff): 66 s on 16 vCPUs (Intel Xeon).", "Our DFT code, DD-RSH-CAM single point (12 atoms, 30 k-points): 1.8 min on 16 vCPUs (Intel Xeon).", "Our DFT code, DD-RSH-CAM's screened stand-in single point with band energies (12 atoms, 30 k-points, bands at 2 k-points): 2.8 min on 16 vCPUs (Intel Xeon).", "Our DFT code, r²SCAN single point, 2 runs (12 atoms): 7 s (30 k-points) and 13 s (108 k-points) on 4 vCPUs (AMD EPYC).", "Our DFT code, r²SCAN single point with band energies (12 atoms, 30 k-points, bands at 69 k-points): 7 s on 16 vCPUs (AMD EPYC).", "Our DFT code, r²SCAN single point with band energies (12 atoms, 30 k-points, bands at 11 k-points): 9 s on 4 vCPUs (AMD EPYC).", "Our DFT code, HSE06 single point with band energies (12 atoms, 30 k-points, bands at 2 k-points): 1.7 min on 16 vCPUs (Intel Xeon).", "Our DFT code, r²SCAN single point with band energies (12 atoms, 60 k-points, bands at 4 k-points): 12 s on 4 vCPUs (Intel Xeon).", "Our DFT code, r²SCAN DFPT Γ-point phonons, permittivity and Born charges with their ground state (12 atoms, 45 k-points, further k-points of its own for the field's response): 37 s on 16 vCPUs (Intel Xeon).", "pydefect, finite-size charge corrections, 13 runs: 2 to 3 s each on 4 vCPUs (AMD EPYC), summing to 28 s.", "Its runs, timed or not, include those on the perfect crystal, and the semilocal search for the defect's structures."]}}